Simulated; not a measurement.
{"formula": "Ta2FePd9", "space_group": "P4/mmm", "property": "orbital make-up of the electronic states", "method": {"name": "r²SCAN, with Löwdin's projections of the states", "program": "our DFT code", "known_error": "In our tests on 61 crystals, our DFT code and VASP agreed within 0.05 eV on a centre and 1 point on a share nine times in ten, but another choice of orbitals often changes a share by 10 to 60% of itself, and typically moves a centre by 0.1 eV, or by 0.3 for an early metal's d and 0.7 for a metal's p."}, "notes": ["Our DFT code projects the states on free atoms' orbitals, made orthogonal by Löwdin's method, and our own script averages over energy, so counts and shares are approximate.", "A shell's centre is the mean energy of the middle 80% of its filled states, over all its element's atoms, and its marks are the means around their 10% and 90% points. Its count includes its share of the bonds, so a formally empty shell has one too.", "Energies are from the Fermi level, and states are counted down to −12 eV, or −17 for Ta 5d. A shell may have gaps between its marks, so its centre is a mean and needn't be a level. Weight in a distant band can pull a mark far out, and the centre too.", "Densities of states are of both spins, and are converged to about 5%, except beside narrow peaks and in dips. Those at the Fermi level are averaged over about 0.1 eV, so beside a steep edge they take in its tail.", "The rest of the states lies in shells that aren't named, such as most elements' outer s, or in no orbital, as between the atoms. Most metals' empty p shells aren't projected on, so their neighbours' counts and shares take in part of that weight.", "These states are calculated without spin–orbit coupling, which would split Ta 5d.", "The remaining notes are on the crystal's structure and ground state.", "r²SCAN puts the magnetic metals Cr, Fe and Co too low in energy beside many of their compounds, so one that has been made can seem unstable, most of all where that element is among its competing phases.", "r²SCAN can give a metal moments that are too large, or that the real one lacks, and can choose the wrong order."], "caution": "The crystal's structure or ground state is in some doubt; see the notes after the results.", "values": {"filled_shells": {"Ta 5d": {"electrons_per_atom": 3.7, "centre_eV": -4.03, "lower_mark_eV": -6.3, "upper_mark_eV": -1.1}, "Fe 3d": {"electrons_per_atom": 6.4, "centre_eV": -3.71, "lower_mark_eV": -5.5, "upper_mark_eV": -0.9}, "Pd 4d": {"electrons_per_atom": 9.2, "centre_eV": -3.93, "lower_mark_eV": -6.0, "upper_mark_eV": -1.8}}, "states_at_the_fermi_level_per_eV_per_atom": 0.24, "mean_states_per_eV_per_atom_in_ranges_from_the_fermi_level": {"−1.5 to 0 eV": 0.45, "−0.3 to 0 eV": 0.2, "0 to 0.3 eV": 0.74, "0 to 1.5 eV": 1.04}, "shares_at_the_fermi_level_percent": {"Ta 5d": 45, "Pd 4d": 23, "Fe 3d": 10, "the rest": 23}, "states_at_the_fermi_level_per_eV_per_atom_of_its_element": {"Ta 5d": 0.65, "Fe 3d": 0.27, "Pd 4d": 0.073}}, "structure": {"cell": {"a": 3.919, "c": 11.729}, "sites": [["Ta", "2g", 0, 0, 0.3247], ["Fe", "1a", 0, 0, 0], ["Pd", "1c", 0.5, 0.5, 0], ["Pd", "2e", 0, 0.5, 0.5], ["Pd", "2h", 0.5, 0.5, 0.336], ["Pd", "4i", 0, 0.5, 0.169]], "relaxed_in": "r²SCAN", "starting_structure": "a calculated one from the Alexandria database"}, "ground_state": {"method": "r²SCAN", "program": "our DFT code", "energy_above_hull_meV_per_atom": 32, "magnetic_order": "antiferromagnetic"}, "notes_on_the_results": {"notes": ["Within 1.5 eV of the Fermi level the density of states, per eV and atom and averaged over about 0.1 eV, is highest (1.55) at +0.45 eV. It stays above half of that from +0.18 to +1.08 eV. Within 1.5 eV of the Fermi level it is lowest (0.13) at −0.65 eV.", "The remaining notes are on the crystal's structure and ground state.", "In its magnetic order, a distortion strains the crystal by up to 0.4%, which is averaged out in the structure that is given."]}, "run_times": {"this_property": ["Our DFT code, r²SCAN single point with density of states (24 atoms, 135 k-points, 918-point k-mesh for the density of states, spin-polarised): 4.8 min on 16 vCPUs (Intel Xeon)."]}}